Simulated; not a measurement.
{"formula": "Ba2NdCu2NbO8", "space_group": "P4/mmm", "property": "band gap and magnetic moments under pressure", "method": {"name": "r²SCAN, from cells of slightly less and more volume with the shape and atoms relaxed, at 0 K", "program": "our DFT code", "known_error": "In our tests of r²SCAN on nine mostly stiff crystals without moments, the gap's dE/d ln V was on average 1.0 eV from the measured one and its dE/dP 7 meV per GPa, though a soft crystal's error per GPa can be many times that, and those tests say nothing of a magnet's slopes; none of those tests used our PAW files with 4f in the core."}, "notes": ["With 4f held in the core, the band edges are those of the other electrons, and the real crystal may have a 4f level between them.", "The remaining notes are on the crystal's structure and ground state.", "Nd is calculated as trivalent, with its 4f electrons held in the core, so their moment and levels are left out. Its PAW file is pslibrary's, regenerated with an added f projector that was set by agreement with VASP.", "r²SCAN can choose the wrong magnetic order, or give one to a crystal that really has none."], "caution": "Some of these results are doubtful; see the notes after them.", "values": {"gap_slope_with_pressure_meV_per_GPa": 7.0, "gap_slope_with_log_volume_eV": -0.91, "least_direct_gap_slope_with_log_volume_eV": 0.49, "log_moment_slope_with_log_volume": 0.11, "hydrostatic_bulk_modulus_GPa": 130}, "structure": {"cell": {"a": 3.962, "c": 11.982}, "sites": [["Ba", "2g", 0, 0, 0.3049], ["Nd", "1a", 0, 0, 0], ["Cu", "2h", 0.5, 0.5, 0.1406], ["Nb", "1d", 0.5, 0.5, 0.5], ["O", "2e", 0, 0.5, 0.5], ["O", "2h", 0.5, 0.5, 0.3363], ["O", "4i", 0, 0.5, 0.1268]], "relaxed_in": "r²SCAN", "starting_structure": "a calculated one from the Materials Project"}, "ground_state": {"method": "r²SCAN", "program": "our DFT code", "energy_above_hull_meV_per_atom": 0, "band_gap_eV": 0.5, "magnetic_order_without_4f_moments": "antiferromagnetic"}, "notes_on_the_results": {"notes": ["With 2% less and more volume (steps of 0.02 in ln V), and the shape and atoms relaxed, in the same magnetic order, the pressure changes by +2.75 and −2.46 GPa, which is a bulk modulus of 130 GPa. Each 1% of volume changes a by 0.20% and c by 0.61%.", "The r²SCAN gap changes by +18 meV when squeezed and by −18 meV when stretched, so dE/d ln V is −0.91 eV and dE/dP is 7.0 meV per GPa.", "The least direct gap changes by −10 meV when squeezed and by +10 meV when stretched, so its dE/d ln V is 0.49 eV and its dE/dP is −3.8 meV per GPa.", "The integral of the spin density's size, which is 0.10 μB per atom, changes by −0.27% when squeezed and by +0.16% when stretched, so d ln m/d ln V is 0.11.", "A slope of under 1 eV in the volume is within the method's error, so even its sign is unsure.", "The remaining notes are on the crystal's structure and ground state.", "Without a U, the gap in r²SCAN of a compound with moments on an open d shell can be several times too narrow."]}, "run_times": {"this_property": ["Our DFT code, r²SCAN relaxation in a fixed cell, 5 runs (28 atoms, 100 k-points, spin-polarised): from 24 s (1 step) to 63 s (5 steps) on 16 vCPUs (AMD EPYC), summing to 3.8 min.", "Our DFT code, r²SCAN single point with band energies, 3 runs (28 atoms, 100 k-points, spin-polarised): from 20 s (bands at 19 k-points) to 47 s (bands at 50 k-points) on 16 vCPUs (AMD EPYC), summing to 1.8 min.", "Together these used 90 vCPU-minutes."]}}